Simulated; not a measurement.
{"formula": "CaWO4", "space_group": "Cmc2_1", "property": "refractive index and optical absorption", "method": {"name": "r²SCAN by independent particles, moved to HSE06's gap, without excitons, local fields, phonons or spin–orbit coupling", "program": "dft", "known_error": "In our tests on 54 crystals with direct gaps over 1.2 eV, it missed the refractive index measured below the gap by 3% on average, while Abbe numbers were about a quarter too high, and absorption near the edge was often only half the measured."}, "notes": ["If p, d or f levels of W form a band edge, spin–orbit coupling mixes them, which can brighten a weak or forbidden transition, though not one that parity forbids, and can shrink the spread between polarisations.", "The onsets share the error of HSE06's gap. In our tests on 25 oxides of early transition metals to which it gave 2 to 4 eV, HSE06 missed the measured gap, mostly an edge of absorption, by 0.4 eV on average, and was usually too wide.", "Coordinates of k are in the reciprocal axes of the conventional cell.", "The remaining notes are on the crystal's structure and ground state.", "The gap in r²SCAN is typically 20 to 30% too narrow, by our tests."], "caution": "Some of these results are doubtful; see the notes after them.", "values": {"refractive_index_at_long_wavelengths": 2.16, "electronic_permittivity": 4.68, "refractive_index_at_589_nm": 2.24, "refractive_index_at_589_nm_by_polarisation": {"along a": 2.23, "along b": 2.28, "along c": 2.22}, "birefringence_at_long_wavelengths": 0.05, "birefringence_at_589_nm": 0.061, "abbe_number": 20, "onset_of_direct_absorption_at_1_per_μm_eV": 4.08, "onset_above_band_gap_eV": 0.41, "onset_of_direct_absorption_at_10_per_μm_eV": 4.53, "direct_absorption_at_589_nm_per_μm": 0, "efficiency_of_an_ideal_solar_cell_0.5_μm_thick_by_direct_absorption_percent": 0.0}, "measured": ["Measured on CaWO4 (I41/a): electronic permittivity 3.4 (in the basal plane).", "Measured on CaWO4 (scheelite, I41/a): electronic permittivity 3.65 (in the basal plane).", "Measured on CaWO4 (scheelite, I41/a): electronic permittivity 3.75 (along c).", "Measured on CaWO4 (I41/a): refractive index 1.92 (at 430 nm).", "Measured on CaWO4 (scheelite, I41/a): refractive index 1.92 (at 589 nm, in the basal plane).", "Measured on CaWO4 (I41/a): refractive index 1.935 (powder, at 589 nm, along c, grain immersion in white light).", "Measured on CaWO4 (scheelite, I41/a): refractive index 1.92 (at 589 nm, mean index).", "Measured on CaWO4 (scheelite): refractive index 1.918 (single crystal, in the basal plane, red light).", "Measured on CaWO4 (scheelite, I41/a): refractive index 1.934 (at 589 nm, along c).", "Measured on CaWO4 (I41/a): refractive index 1.94 (at 420 nm).", "Measured on CaWO4 (I41/a): refractive index 1.918 (powder, at 589 nm, in the basal plane, grain immersion in white light).", "Measured on CaWO4 (scheelite, I41/a): refractive index 1.94 (at 589 nm, along c).", "Measured on CaWO4 (scheelite, I41/a): size of the birefringence 0.017 (at 589 nm).", "Measured on CaWO4 (scheelite, I41/a): size of the birefringence 0.016 (at 589 nm, natural)."], "structure": {"cell": {"a": 3.822, "b": 14.762, "c": 5.465}, "sites": [["Ca", "4a", 0, 0.1806, 0], ["W", "4a", 0, 0.4105, 0.0505], ["O", "4a", 0, 0.0865, 0.5879], ["O", "4a", 0, 0.3059, 0.2566], ["O", "4a", 0, 0.3418, 0.7792], ["O", "4a", 0, 0.4785, 0.389]], "relaxed_in": "r²SCAN", "starting_structure": "a calculated one from the Alexandria database"}, "ground_state": {"method": "r²SCAN", "program": "dft", "energy_above_hull_meV_per_atom": 102, "magnetic_order": "none"}, "notes_on_the_results": {"notes": ["Every transition is moved up by 0.98 eV, which makes the least direct gap 4.01 eV, as in HSE06. The band gap in HSE06 is 3.67 eV, and without phonons nothing is absorbed between the two.", "The transition across r²SCAN's least direct gap, at a point near k = (0, 0.29, 0.24), is weak: its Kane energy 2|p|²/m is 0.06 eV, as a mean over polarisations (0.18 along a, 0.00 along b and 0.00 along c). The first transition at that point whose mean Kane energy is 1 eV or more lies 0.61 eV higher.", "Some polarisation reaches 1 per μm at 4.02 eV, and at 4.32 eV all of them do, a spread of 0.30 eV. By axis, it is first reached at 4.02 eV along a, 4.28 eV along b and 4.32 eV along c.", "Up to 11 eV, the mean ε₂, smoothed by 0.1 eV, has peaks of 6.3 at 5.0 eV, 10 at 6.0 eV and 2.9 at 9.2 eV.", "Spin–orbit coupling, which is left out, narrows the least direct gap by 0.08 eV, and may move the onsets by as much.", "The remaining notes are on the crystal's structure and ground state.", "The crystal lies 102 meV per atom above another structure of this formula, a measured one (COD 9009627) in space group I4_1/a."]}, "run_times": {"this_property": ["HSE06 single point with band energies (12 atoms, 72 k-points, bands at 8 k-points): 41 s on 16 vCPUs (AMD EPYC).", "r²SCAN single point with independent-particle optics, 2 runs (12 atoms, 135 k-points): 21 s (1 k-point for the optics, 39 empty bands) and 3.2 min (55 empty bands, k·p interpolation between the k-points) on 4 vCPUs (AMD EPYC).", "Together these used 25 vCPU-minutes."]}}